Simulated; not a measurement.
{"guest": "Hf", "face": "Al₃Sc(111)", "about": "Hf in place of Al, from the face inwards. That bears on whether it gathers at the face of a growing film of Al3Sc, or is buried in it. The face was cut from the crystal with a = 4.09 Å, with Al and Sc outermost.", "method": "Plane-wave PAW DFT in VASP 6.6.1, with its usual datasets at 450 eV. rev-vdW-DF2 made the structures, from the proposals of the learned potential PET-MAD. RPBE, BEEF-vdW and r²SCAN+rVV10 are single points on those, with all lengths scaled to each one's own lattice. The face is an ideal one, in a small cell with no other defect, and energies are electronic unless they say otherwise. The slab is Al54Sc18, 12.0 Å thick with its lowest 24 atoms held, in a cell of 0.87 nm² by 25.3 Å. Its k-mesh is 2×2 shifted for structures and 4×4 shifted for energies, which are extrapolated from a Gaussian smearing of 0.2 eV, and have a dipole correction. The slab's runs have no spin, and each state was tested for a magnet from one start in rev-vdW-DF2. Against rev-vdW-DF2's, lengths are +1.1% in RPBE, +0.1% in BEEF-vdW, -0.3% in r²SCAN+rVV10. The guest is counted from solid Hf, and the atom that it replaces from solid Al, which needn't be in equilibrium with this compound.", "search": "One Al atom was replaced in each of 3 of its planes. At each site, PET-MAD relaxed 32 starts up to 1.5 Å off the site, and DFT the lowest one or two that stayed within 2.4 Å of it and left the other atoms on theirs. Any structure in which whole planes of the film had slid was set aside, even if lower, since these values are for the unfaulted film. The guest may be lower between the atoms, on top of the face, or where a neighbour has filled the site, none of which is sought here, and nor is any barrier.", "known_errors": ["Our check against measurements, mostly quoted ones, had only lone atoms in pure metals, with no halogen and only two on a lattice site. It added the interstitials' zero-point energies. For the deepest H's energy against the enthalpy of solution in the bulk, in 14 cases (H), rev-vdW-DF2 was off by a mean 0.11 eV (24% of their mean size), and by 21% in the changes between them, which met our mark. The first figure is 42% in RPBE, 52% in BEEF-vdW and 23% in r²SCAN+rVV10. For the face's state against the deepest, beside the enthalpy of segregation, in 15 cases (C, S, Si and H), rev-vdW-DF2 was off by a mean 0.29 eV (23% of their mean size), and by 56% in the changes between them, which missed our mark. The first figure is 25% in RPBE, 25% in BEEF-vdW and 30% in r²SCAN+rVV10. Those on a lattice site were off by 0.70 eV (50%) and 0.75 eV (79%), against measurements that we had marked beforehand as weak.", "In random samples, the differences between a case's states and tops moved by a mean 0.01 eV (1% of their mean size) and at most 0.10 eV, in 174 cases, with two more k-points each way in rev-vdW-DF2. Lone atoms' formation energies then moved by a mean 0.01 eV (1% of their mean size) and at most 0.14 eV, in 171 cases. The Bader charges' grid wasn't tested.", "Our DFT code, a second code with its own datasets, differed on the energies between states and tops by a mean 0.02 eV (1% of their mean size) and at most 0.14 eV, in 122 cases, and in r²SCAN+rVV10 by a mean 0.02 eV (1% of their mean size) and at most 0.15 eV, in 122 cases. It didn't repeat the formation energies.", "On lattice sites, a larger slab moved those differences in rev-vdW-DF2 by a mean 0.11 eV (13% of their mean size) and at most 0.53 eV, in 18 cases, and the formation energies by a mean 0.09 eV (5% of their mean size) and at most 0.59 eV, in 20 cases.", "Between the atoms, a larger slab moved those differences in rev-vdW-DF2 by a mean 0.08 eV (4% of their mean size) and at most 0.37 eV, in 9 cases, and the formation energies by a mean 0.05 eV (4% of their mean size) and at most 0.20 eV, in 9 cases.", "With three times the starts, on the same potential, 1 of 119 states and 1 of 15 tops were new or over 0.05 eV lower."], "sites": [{"site_under_the_outermost_atoms_Å": 0.0, "the_guest_lies": "in the site", "formation_energy_eV": {"rev-vdW-DF2": 1.16, "RPBE": 1.05, "BEEF-vdW": 1.1, "r²SCAN+rVV10": 1.15, "range": "0.11 eV, 10% of their mean size", "signs": "agree"}, "energy_over_that_at_4.9_Å_eV": {"rev-vdW-DF2": -0.02, "RPBE": -0.07, "BEEF-vdW": -0.1, "r²SCAN+rVV10": -0.13, "range": "0.11 eV, of values near zero", "signs": "too near zero to tell"}, "in_rev-vdW-DF2": {"move_off_the_site_Å": 0.06, "height_over_the_clean_face's_outermost_atoms_Å": 0.06, "nearest_neighbours_Å": {"Sc": [2.93, 2.93, 3.12], "Al": [2.94, 2.94, 2.94, 2.94, 3.03, 3.03]}, "bader_charge_e": 0.31, "largest_move_of_a_film_atom_Å": 0.06, "it_and_its_neighbours_Å": "Hf 0.00 0.00 0.06; Sc 2.53 -1.45 -0.23; Sc -2.52 1.46 -0.23; Al 2.55 1.46 -0.02; Al -0.01 2.94 -0.03; Al -2.57 -1.42 -0.06; Al 0.06 -2.94 -0.06; Al 1.64 0.03 -2.49; Al -0.79 1.43 -2.49; Sc -0.84 -1.45 -2.58"}}, {"site_under_the_outermost_atoms_Å": 2.5, "the_guest_lies": "in the site", "formation_energy_eV": {"rev-vdW-DF2": 1.03, "RPBE": 0.98, "BEEF-vdW": 1.04, "r²SCAN+rVV10": 1.1, "range": "0.12 eV, 12% of their mean size", "signs": "agree"}, "energy_over_that_at_4.9_Å_eV": {"rev-vdW-DF2": -0.15, "RPBE": -0.14, "BEEF-vdW": -0.16, "r²SCAN+rVV10": -0.17, "range": "0.03 eV, 19% of their mean size", "signs": "agree"}, "in_rev-vdW-DF2": {"move_off_the_site_Å": 0.1, "height_over_the_clean_face's_outermost_atoms_Å": -2.41, "nearest_neighbours_Å": {"Al": [2.87, 2.87, 2.93, 2.93, 2.94, 2.94, 2.98, 2.98], "Sc": [2.95, 2.96, 2.96, 3.05]}, "bader_charge_e": 0.28, "largest_move_of_a_film_atom_Å": 0.2, "it_and_its_neighbours_Å": "Hf 0.00 0.00 -2.41; Al -2.50 -1.40 -2.55; Al 0.04 -2.87 -2.55; Al 0.89 -1.44 -0.01; Al -1.69 0.05 -0.01; Al 2.54 1.47 -2.46; Al 0.00 2.94 -2.46; Sc 0.89 1.54 -0.06; Sc 2.58 -1.45 -2.57; Sc -2.54 1.51 -2.57; Al 1.66 0.03 -4.88; Al -0.80 1.46 -4.88; Sc -0.84 -1.45 -4.96"}}, {"site_under_the_outermost_atoms_Å": 4.9, "the_guest_lies": "in the site", "formation_energy_eV": {"rev-vdW-DF2": 1.18, "RPBE": 1.12, "BEEF-vdW": 1.2, "r²SCAN+rVV10": 1.28, "range": "0.16 eV, 13% of their mean size", "signs": "agree"}, "in_rev-vdW-DF2": {"move_off_the_site_Å": 0.08, "height_over_the_clean_face's_outermost_atoms_Å": -4.85, "nearest_neighbours_Å": {"Al": [2.89, 2.89, 2.9, 2.9, 2.92, 2.92, 2.93, 2.93], "Sc": [2.97, 2.97, 2.99, 3.02]}, "bader_charge_e": 0.29, "largest_move_of_a_film_atom_Å": 0.18, "it_and_its_neighbours_Å": "Hf 0.00 0.00 -4.85; Al 0.01 2.89 -4.88; Al 2.50 1.45 -4.88; Al -2.52 -1.43 -4.93; Al 0.02 -2.90 -4.93; Al 0.90 -1.43 -2.47; Al -1.69 0.06 -2.47; Al -0.82 1.44 -7.26; Al 1.66 0.01 -7.26; Sc 2.57 -1.48 -4.90; Sc -2.57 1.49 -4.90; Sc 0.87 1.50 -2.42; Sc -0.85 -1.48 -7.33"}}], "run_times": ["rev-vdW-DF2 single points on a crystal at several volumes in VASP, 3 runs (1 to 4 atoms): 280 to 396 s each on 16 vCPUs (AMD EPYC, Intel Xeon).", "RPBE single points on a crystal at several volumes in VASP, 3 runs (1 to 4 atoms): 19 to 37 s each on 16 vCPUs (AMD EPYC).", "BEEF-vdW single points on a crystal at several volumes in VASP, 3 runs (1 to 4 atoms): 347 to 448 s each on 16 vCPUs (AMD EPYC).", "r²SCAN+rVV10 single points on a crystal at several volumes in VASP, 3 runs (1 to 4 atoms): 100 to 334 s each on 16 vCPUs (AMD EPYC, Intel Xeon).", "a search with the learned potential PET-MAD, 4 runs (72 atoms): 61 to 71 s each on 16 vCPUs (AMD EPYC).", "rev-vdW-DF2 relaxation of a slab in VASP, with the learned potential PET-MAD choosing the steps, 5 runs (72 atoms): 397 to 497 s each on 16 vCPUs (AMD EPYC, Intel Xeon).", "rev-vdW-DF2 single point on a slab in VASP, with Bader's charges by critic2, 4 runs (72 atoms): 544 to 1,158 s each on 16 vCPUs (AMD EPYC, Intel Xeon).", "RPBE, BEEF-vdW and r²SCAN+rVV10 single points on a slab in VASP, 4 runs (72 atoms): 2,668 to 5,096 s each on 16 vCPUs (AMD EPYC, Intel Xeon).", "rev-vdW-DF2 test for spin in VASP, 4 runs (72 atoms): 769 to 1,239 s each on 16 vCPUs (AMD EPYC, Intel Xeon)."]}